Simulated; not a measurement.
{"material": "amorphous Si₀.₇Er₀.₃O₁.₈₅ on 4H-SiC", "family": "amorphous insulators on GaN and silicon carbide", "design": {"channel": "4H-SiC", "host": "Si", "guest": "Er", "share": 0.3, "nitrogen": 0}, "what": "one periodic stack of amorphous Si₀.₇Er₀.₃O₁.₈₅ and 4H-SiC(0001), with two interfaces", "formula": "Er10C120H24O75Si144", "method": "Quenched from the melt with the learned potential PET-MAD, and partly relaxed in r²SCAN (our DFT code) with the channel's inner planes held. The barriers use this stack's line-up, HSE06 edges for the channel, and dielectric-dependent PBE0 edges for the vibrating glass. The channel is two mirrored halves, whose backs are capped with hydrogen and face each other across a gap.", "check_against_measurements": {"summary": "Barriers for holes were compared with 18 photoemission values from three groups, mostly of simple oxides on GaN. A change of insulator within one group's values was 0.63 eV off, against 1.03 eV for predicting no change, but among the metal oxides alone it was hardly better than predicting no change. Barriers for electrons failed the same check (1.6 eV off, no better than no change), and oxynitrides, the interface's own dipole and the other properties are unchecked.", "properties": {"barrier for holes": {"bar": "missed, with an error in a change of 0.63 eV, where 0.5 was allowed and predicting no change gives 1.03", "least_change_taken_as_resolved": "0.65 eV"}}, "failed": {"barrier for electrons": "an error in a change of 1.63 eV, against a bar of 0.50 and 1.60 for predicting no change"}}, "known_limit": "Against 12 measured cases on GaN and SiC, ten of this method's conduction edges were within about 0.8 eV, as often high as low. MgO's was about 3 eV too low, and that of an oxide of Al and Ti 1.5 eV too high. So a change in the barrier for electrons between insulators was no better than predicting none. Where our DFT code holds a lanthanide's 4f shell in the core, it uses pslibrary's PAW files with an added f projector. That projector was set by agreement with VASP, so a repeat in VASP isn't wholly independent.", "caveats": ["The learned potential treated Er as Y. DFT has Er with its 4f shell in the core, so the edges leave out any 4f levels.", "By our own rule, a cell is partly crystallised if its cations' strongest Bragg peak is over half a perfect crystal's. Glassy ones have 0.15 to 0.4 of it, and some lie between.", "The hybrid's gaps of these glasses can miss those of real films by about 2 eV either way. Silica's is 9.9 eV against a measured 8.9 (Afanas'ev and Stesmans, 2000), and MgO's barriers on GaN are 2.3 eV for holes and 0.1 for electrons, against a measured 1.2 and 2.8 (Supardan and colleagues, 2019)."], "against_photoemission": "This very pair wasn't compared. In the check's SiO₂ on 4H-SiC, the insulator's conduction edge over the channel's valence edge is 0.13 eV above one group's measured value, and the barrier for holes is 0.88 eV above one group's measured value. This design may miss by another amount.", "quench_ps": 13.8, "partly_crystallised": false, "strongest_bragg_peak_of_the_cations": 0.207, "barriers_ev": {"electrons": 1.901, "holes": 2.86}, "r2scan_gap_at_one_k_point_ev": 2.696, "largest_force_left_ev_angstrom": 0.095, "structure_from_learned_potential": {"lattice_angstrom": [[9.228, 5.328, 0.0], [-9.228, 5.328, 0.0], [0.0, 0.0, 44.623]], "sites_fractional": [["Si", 0.9969, 0.5031, 0.6145], ["Si", 0.1692, 0.8345, 0.6131], ["Si", 0.0049, 0.0006, 0.6141], ["Si", 0.1639, 0.3292, 0.6158], ["Si", 0.336, 0.665, 0.6156], ["Si", 0.3332, 0.1661, 0.614], ["Si", 0.4992, 0.5027, 0.6144], ["Si", 0.6738, 0.8367, 0.6153], ["Si", 0.5062, 0.0075, 0.6154], ["Si", 0.67, 0.3398, 0.6127], ["Si", 0.8343, 0.6693, 0.6114], ["Si", 0.8325, 0.1698, 0.6148], ["C", 0.1692, 0.6668, 0.6014], ["C", 0.3376, 0.0016, 0.5999], ["C", 0.168, 0.1676, 0.5997], ["C", 0.3308, 0.4978, 0.6005], ["C", 0.5035, 0.8362, 0.6022], ["C", 0.4994, 0.3349, 0.601], ["C", 0.6659, 0.6686, 0.5997], ["C", 0.8378, 0.0039, 0.6011], ["C", 0.6686, 0.171, 0.5996], ["C", 0.8347, 0.503, 0.5978], ["C", 0.0024, 0.835, 0.5989], ["C", 0.0003, 0.3357, 0.6015], ["Si", 0.1672, 0.6664, 0.5582], ["Si", 0.3345, 0.0004, 0.5577], ["Si", 0.1668, 0.167, 0.5577], ["Si", 0.3324, 0.4992, 0.5581], ["Si", 0.5006, 0.8338, 0.5586], ["Si", 0.4995, 0.3336, 0.5579], ["Si", 0.666, 0.667, 0.5575], ["Si", 0.8341, 0.0007, 0.5582], ["Si", 0.6669, 0.1673, 0.5576], ["Si", 0.8336, 0.5002, 0.5567], ["Si", 0.0006, 0.8338, 0.5571], ["Si", 0.0, 0.3337, 0.5583], ["C", 0.1667, 0.5, 0.5437], ["C", 0.3333, 0.8333, 0.5437], ["C", 0.1667, 1.0, 0.5437], ["C", 0.3333, 0.3333, 0.5437], ["C", 0.5, 0.6667, 0.5437], ["C", 0.5, 0.1667, 0.5437], ["C", 0.6667, 0.5, 0.5437], ["C", 0.8333, 0.8333, 0.5437], ["C", 0.6667, 1.0, 0.5437], ["C", 0.8333, 0.3333, 0.5437], ["C", 0.0, 0.6667, 0.5437], ["C", 0.0, 0.1667, 0.5437], ["Si", 0.1667, 0.5, 0.5013], ["Si", 0.3333, 0.8333, 0.5013], ["Si", 0.1667, 1.0, 0.5013], ["Si", 0.3333, 0.3333, 0.5013], ["Si", 0.5, 0.6667, 0.5013], ["Si", 0.5, 0.1667, 0.5013], ["Si", 0.6667, 0.5, 0.5013], ["Si", 0.8333, 0.8333, 0.5013], ["Si", 0.6667, 1.0, 0.5013], ["Si", 0.8333, 0.3333, 0.5013], ["Si", 0.0, 0.6667, 0.5013], ["Si", 0.0, 0.1667, 0.5013], ["C", 0.1667, 0.6667, 0.4871], ["C", 0.3333, 0.0, 0.4871], ["C", 0.1667, 0.1667, 0.4871], ["C", 0.3333, 0.5, 0.4871], ["C", 0.5, 0.8333, 0.4871], ["C", 0.5, 0.3333, 0.4871], ["C", 0.6667, 0.6667, 0.4871], ["C", 0.8333, 0.0, 0.4871], ["C", 0.6667, 0.1667, 0.4871], ["C", 0.8333, 0.5, 0.4871], ["C", 0.0, 0.8333, 0.4871], ["C", 0.0, 0.3333, 0.4871], ["Si", 0.1667, 0.6667, 0.4448], ["Si", 0.3333, 0.0, 0.4448], ["Si", 0.1667, 0.1667, 0.4448], ["Si", 0.3333, 0.5, 0.4448], ["Si", 0.5, 0.8333, 0.4448], ["Si", 0.5, 0.3333, 0.4448], ["Si", 0.6667, 0.6667, 0.4448], ["Si", 0.8333, 0.0, 0.4448], ["Si", 0.6667, 0.1667, 0.4448], ["Si", 0.8333, 0.5, 0.4448], ["Si", 0.0, 0.8333, 0.4448], ["Si", 0.0, 0.3333, 0.4448], ["C", 1.0, 0.5, 0.4309], ["C", 0.1667, 0.8333, 0.4309], ["C", 0.0, 0.0, 0.4309], ["C", 0.1667, 0.3333, 0.4309], ["C", 0.3333, 0.6667, 0.4309], ["C", 0.3333, 0.1667, 0.4309], ["C", 0.5, 0.5, 0.4309], ["C", 0.6667, 0.8333, 0.4309], ["C", 0.5, 1.0, 0.4309], ["C", 0.6667, 0.3333, 0.4309], ["C", 0.8333, 0.6667, 0.4309], ["C", 0.8333, 0.1667, 0.4309], ["Si", 1.0, 0.5, 0.3884], ["Si", 0.1667, 0.8333, 0.3884], ["Si", 0.0, 0.0, 0.3884], ["Si", 0.1667, 0.3333, 0.3884], ["Si", 0.3333, 0.6667, 0.3884], ["Si", 0.3333, 0.1667, 0.3884], ["Si", 0.5, 0.5, 0.3884], ["Si", 0.6667, 0.8333, 0.3884], ["Si", 0.5, 1.0, 0.3884], ["Si", 0.6667, 0.3333, 0.3884], ["Si", 0.8333, 0.6667, 0.3884], ["Si", 0.8333, 0.1667, 0.3884], ["C", 0.1667, 0.6667, 0.3743], ["C", 0.3333, 0.0, 0.3743], ["C", 0.1667, 0.1667, 0.3743], ["C", 0.3333, 0.5, 0.3743], ["C", 0.5, 0.8333, 0.3743], ["C", 0.5, 0.3333, 0.3743], ["C", 0.6667, 0.6667, 0.3743], ["C", 0.8333, 0.0, 0.3743], ["C", 0.6667, 0.1667, 0.3743], ["C", 0.8333, 0.5, 0.3743], ["C", 0.0, 0.8333, 0.3743], ["C", 0.0, 0.3333, 0.3743], ["H", 0.1667, 0.6667, 0.3503], ["H", 0.3333, 0.0, 0.3503], ["H", 0.1667, 0.1667, 0.3503], ["H", 0.3333, 0.5, 0.3503], ["H", 0.5, 0.8333, 0.3503], ["H", 0.5, 0.3333, 0.3503], ["H", 0.6667, 0.6667, 0.3503], ["H", 0.8333, 0.0, 0.3503], ["H", 0.6667, 0.1667, 0.3503], ["H", 0.8333, 0.5, 0.3503], ["H", 0.0, 0.8333, 0.3503], ["H", 0.0, 0.3333, 0.3503], ["Si", 0.9982, 0.5012, 0.9982], ["Si", 0.1641, 0.8348, 0.0011], ["Si", 0.0041, 0.0023, 0.0007], ["Si", 0.1606, 0.3297, 0.0001], ["Si", 0.3365, 0.6647, 0.9996], ["Si", 0.3338, 0.1711, 0.0029], ["Si", 0.4976, 0.4997, 0.0008], ["Si", 0.6693, 0.8405, 0.999], ["Si", 0.4913, 0.997, 0.0008], ["Si", 0.6634, 0.3357, 0.0004], ["Si", 0.8306, 0.6664, 0.9988], ["Si", 0.8295, 0.168, 0.0002], ["C", 0.1678, 0.6675, 0.0127], ["C", 0.3295, 0.0006, 0.0152], ["C", 0.1659, 0.1671, 0.0152], ["C", 0.3302, 0.4976, 0.0141], ["C", 0.5006, 0.8347, 0.0138], ["C", 0.5008, 0.3366, 0.0161], ["C", 0.665, 0.6706, 0.0126], ["C", 0.8356, 0.0036, 0.0135], ["C", 0.6613, 0.1655, 0.0131], ["C", 0.832, 0.5005, 0.0134], ["C", 0.9973, 0.8324, 0.0141], ["C", 0.9949, 0.3341, 0.0138], ["Si", 0.1667, 0.6663, 0.0559], ["Si", 0.3326, 0.9999, 0.0571], ["Si", 0.1664, 0.1668, 0.057], ["Si", 0.3327, 0.4994, 0.0564], ["Si", 0.5003, 0.8334, 0.0563], ["Si", 0.5005, 0.3343, 0.0574], ["Si", 0.6665, 0.6676, 0.0559], ["Si", 0.8339, 0.0007, 0.0563], ["Si", 0.6659, 0.1668, 0.0563], ["Si", 0.8331, 0.5001, 0.056], ["Si", 0.9994, 0.8329, 0.0565], ["Si", 0.9987, 0.3336, 0.0562], ["C", 0.1667, 0.5, 0.0704], ["C", 0.3333, 0.8333, 0.0704], ["C", 0.1667, 1.0, 0.0704], ["C", 0.3333, 0.3333, 0.0704], ["C", 0.5, 0.6667, 0.0704], ["C", 0.5, 0.1667, 0.0704], ["C", 0.6667, 0.5, 0.0704], ["C", 0.8333, 0.8333, 0.0704], ["C", 0.6667, 1.0, 0.0704], ["C", 0.8333, 0.3333, 0.0704], ["C", 0.0, 0.6667, 0.0704], ["C", 0.0, 0.1667, 0.0704], ["Si", 0.1667, 0.5, 0.1128], ["Si", 0.3333, 0.8333, 0.1128], ["Si", 0.1667, 1.0, 0.1128], ["Si", 0.3333, 0.3333, 0.1128], ["Si", 0.5, 0.6667, 0.1128], ["Si", 0.5, 0.1667, 0.1128], ["Si", 0.6667, 0.5, 0.1128], ["Si", 0.8333, 0.8333, 0.1128], ["Si", 0.6667, 1.0, 0.1128], ["Si", 0.8333, 0.3333, 0.1128], ["Si", 0.0, 0.6667, 0.1128], ["Si", 0.0, 0.1667, 0.1128], ["C", 0.1667, 0.6667, 0.127], ["C", 0.3333, 0.0, 0.127], ["C", 0.1667, 0.1667, 0.127], ["C", 0.3333, 0.5, 0.127], ["C", 0.5, 0.8333, 0.127], ["C", 0.5, 0.3333, 0.127], ["C", 0.6667, 0.6667, 0.127], ["C", 0.8333, 0.0, 0.127], ["C", 0.6667, 0.1667, 0.127], ["C", 0.8333, 0.5, 0.127], ["C", 0.0, 0.8333, 0.127], ["C", 0.0, 0.3333, 0.127], ["Si", 0.1667, 0.6667, 0.1693], ["Si", 0.3333, 0.0, 0.1693], ["Si", 0.1667, 0.1667, 0.1693], ["Si", 0.3333, 0.5, 0.1693], ["Si", 0.5, 0.8333, 0.1693], ["Si", 0.5, 0.3333, 0.1693], ["Si", 0.6667, 0.6667, 0.1693], ["Si", 0.8333, 0.0, 0.1693], ["Si", 0.6667, 0.1667, 0.1693], ["Si", 0.8333, 0.5, 0.1693], ["Si", 0.0, 0.8333, 0.1693], ["Si", 0.0, 0.3333, 0.1693], ["C", 1.0, 0.5, 0.1833], ["C", 0.1667, 0.8333, 0.1833], ["C", 0.0, 0.0, 0.1833], ["C", 0.1667, 0.3333, 0.1833], ["C", 0.3333, 0.6667, 0.1833], ["C", 0.3333, 0.1667, 0.1833], ["C", 0.5, 0.5, 0.1833], ["C", 0.6667, 0.8333, 0.1833], ["C", 0.5, 1.0, 0.1833], ["C", 0.6667, 0.3333, 0.1833], ["C", 0.8333, 0.6667, 0.1833], ["C", 0.8333, 0.1667, 0.1833], ["Si", 1.0, 0.5, 0.2257], ["Si", 0.1667, 0.8333, 0.2257], ["Si", 0.0, 0.0, 0.2257], ["Si", 0.1667, 0.3333, 0.2257], ["Si", 0.3333, 0.6667, 0.2257], ["Si", 0.3333, 0.1667, 0.2257], ["Si", 0.5, 0.5, 0.2257], ["Si", 0.6667, 0.8333, 0.2257], ["Si", 0.5, 1.0, 0.2257], ["Si", 0.6667, 0.3333, 0.2257], ["Si", 0.8333, 0.6667, 0.2257], ["Si", 0.8333, 0.1667, 0.2257], ["C", 0.1667, 0.6667, 0.2398], ["C", 0.3333, 0.0, 0.2398], ["C", 0.1667, 0.1667, 0.2398], ["C", 0.3333, 0.5, 0.2398], ["C", 0.5, 0.8333, 0.2398], ["C", 0.5, 0.3333, 0.2398], ["C", 0.6667, 0.6667, 0.2398], ["C", 0.8333, 0.0, 0.2398], ["C", 0.6667, 0.1667, 0.2398], ["C", 0.8333, 0.5, 0.2398], ["C", 0.0, 0.8333, 0.2398], ["C", 0.0, 0.3333, 0.2398], ["H", 0.1667, 0.6667, 0.2638], ["H", 0.3333, 0.0, 0.2638], ["H", 0.1667, 0.1667, 0.2638], ["H", 0.3333, 0.5, 0.2638], ["H", 0.5, 0.8333, 0.2638], ["H", 0.5, 0.3333, 0.2638], ["H", 0.6667, 0.6667, 0.2638], ["H", 0.8333, 0.0, 0.2638], ["H", 0.6667, 0.1667, 0.2638], ["H", 0.8333, 0.5, 0.2638], ["H", 0.0, 0.8333, 0.2638], ["H", 0.0, 0.3333, 0.2638], ["Si", 0.2715, 0.7721, 0.8498], ["O", 0.0286, 0.9942, 0.6506], ["O", 0.2717, 0.0966, 0.8095], ["Si", 0.7972, 0.5561, 0.851], ["O", 0.9369, 0.5343, 0.8455], ["Er", 0.8972, 0.4145, 0.7247], ["O", 0.4641, 0.3114, 0.9159], ["O", 0.4842, 0.7235, 0.9066], ["O", 0.8945, 0.0594, 0.9206], ["Si", 0.1732, 0.9935, 0.6635], ["O", 0.6387, 0.3346, 0.9634], ["O", 0.3391, 0.146, 0.868], ["O", 0.0246, 0.3547, 0.6995], ["O", 0.3266, 0.0263, 0.9183], ["O", 0.0666, 0.6823, 0.7315], ["O", 0.6267, 0.9989, 0.9148], ["O", 0.3025, 0.1382, 0.7487], ["O", 0.4422, 0.876, 0.862], ["O", 0.0312, 0.9568, 0.747], ["O", 0.2554, 0.6512, 0.761], ["O", 0.7929, 0.4843, 0.7596], ["Si", 0.4183, 0.5789, 0.6736], ["O", 0.684, 0.2177, 0.7008], ["O", 0.3646, 0.6655, 0.9637], ["Si", 0.7288, 0.7444, 0.8057], ["O", 0.1395, 0.3117, 0.9649], ["O", 0.3661, 0.4044, 0.8438], ["O", 0.9703, 0.5115, 0.6506], ["O", 0.5586, 0.6618, 0.8161], ["O", 0.8156, 0.1679, 0.6514], ["Er", 0.6479, 0.3512, 0.7935], ["Si", 0.319, 0.9146, 0.9428], ["Si", 0.0278, 0.024, 0.9286], ["O", 0.0332, 0.451, 0.7933], ["Si", 0.2244, 0.037, 0.8434], ["O", 0.3531, 0.1897, 0.9664], ["Si", 0.8255, 0.5166, 0.6626], ["O", 0.1814, 0.6404, 0.8719], ["O", 0.2302, 0.4967, 0.9165], ["Er", 0.954, 0.6581, 0.9269], ["O", 0.3446, 0.6511, 0.6521], ["Er", 0.8705, 0.6999, 0.7344], ["O", 0.8209, 0.6961, 0.8286], ["Er", 0.0234, 0.3443, 0.9301], ["O", 0.5314, 0.0352, 0.652], ["O", 0.7648, 0.7482, 0.7713], ["Er", 0.6332, 0.9812, 0.8175], ["O", 0.8171, 0.5339, 0.6975], ["Er", 0.859, 0.9946, 0.7608], ["O", 0.8336, 0.6665, 0.9629], ["Si", 0.3377, 0.6531, 0.9275], ["O", 0.4623, 0.9801, 0.964], ["Si", 0.2073, 0.5717, 0.7924], ["O", 0.2718, 0.7036, 0.8176], ["O", 0.151, 0.3074, 0.6521], ["O", 0.2019, 0.8763, 0.8475], ["O", 0.6666, 0.9822, 0.6957], ["Er", 0.8697, 0.8623, 0.8667], ["Si", 0.3258, 0.1642, 0.9035], ["O", 0.6982, 0.8431, 0.6515], ["Si", 0.9127, 0.2758, 0.7894], ["O", 0.8178, 0.6387, 0.883], ["O", 0.3133, 0.142, 0.6505], ["Er", 0.1418, 0.2745, 0.8353], ["Si", 0.1618, 0.0707, 0.7262], ["O", 0.1335, 0.1895, 0.7098], ["O", 0.1714, 0.8491, 0.9637], ["O", 0.7991, 0.9147, 0.8151], ["O", 0.1721, 0.8514, 0.6496], ["O", 0.6896, 0.9053, 0.8668], ["Si", 0.1466, 0.3236, 0.6891], ["O", 0.6878, 0.3663, 0.6491], ["O", 0.9982, 0.5028, 0.9616], ["O", 0.077, 0.0418, 0.8499], ["O", 0.5369, 0.6962, 0.6958], ["O", 0.2811, 0.4744, 0.7993], ["O", 0.7729, 0.2197, 0.8118], ["O", 0.4935, 0.1121, 0.7805], ["O", 0.1805, 0.9811, 0.6989], ["O", 0.4906, 0.4152, 0.7892], ["Si", 0.5568, 0.8731, 0.8881], ["O", 0.3637, 0.8791, 0.7254], ["Si", 0.4349, 0.4863, 0.8129], ["O", 0.8307, 0.6588, 0.6478], ["O", 0.019, 0.0041, 0.9642], ["Si", 0.4925, 0.3339, 0.9515], ["O", 0.8098, 0.1586, 0.9621], ["O", 0.8071, 0.8545, 0.711], ["O", 0.4929, 0.5132, 0.6509], ["O", 0.8453, 0.2263, 0.7558], ["Er", 0.5701, 0.0428, 0.7377], ["Si", 0.6868, 0.8415, 0.6881], ["O", 0.997, 0.1867, 0.7953], ["Si", 0.0216, 0.4922, 0.8701], ["O", 0.2284, 0.88, 0.7736], ["Si", 0.2269, 0.7749, 0.7453], ["O", 0.9905, 0.8795, 0.9106], ["O", 0.6361, 0.9435, 0.7716], ["O", 0.1733, 0.1573, 0.9134], ["O", 0.0339, 0.3505, 0.864], ["O", 0.9465, 0.4726, 0.9027], ["O", 0.6573, 0.4178, 0.8399], ["Si", 0.7431, 0.0137, 0.9403], ["O", 0.4961, 0.4786, 0.9641], ["Si", 0.3197, 0.0543, 0.7776], ["Si", 0.6765, 0.1141, 0.6737], ["O", 0.3075, 0.4574, 0.6959], ["O", 0.6848, 0.8729, 0.9619], ["O", 0.2824, 0.7729, 0.9232]]}, "structure_after_r2scan": {"lattice_angstrom": [[9.228, 5.328, 0.0], [-9.228, 5.328, 0.0], [0.0, 0.0, 44.623]], "sites_fractional": [["Si", 0.9969, 0.5014, 0.6142], ["Si", 0.1687, 0.8329, 0.6131], ["Si", 0.0045, 0.9989, 0.6142], ["Si", 0.1628, 0.3274, 0.6157], ["Si", 0.3351, 0.6627, 0.6155], ["Si", 0.3329, 0.1646, 0.6138], ["Si", 0.4984, 0.5007, 0.6143], ["Si", 0.6731, 0.8343, 0.6154], ["Si", 0.5054, 0.005, 0.6154], ["Si", 0.6693, 0.3377, 0.6128], ["Si", 0.8336, 0.6674, 0.6116], ["Si", 0.8317, 0.1676, 0.6149], ["C", 0.169, 0.6655, 0.6014], ["C", 0.3374, 0.0001, 0.5999], ["C", 0.1675, 0.1665, 0.5998], ["C", 0.33, 0.4959, 0.6004], ["C", 0.5029, 0.8341, 0.6024], ["C", 0.4993, 0.3335, 0.601], ["C", 0.6657, 0.667, 0.5998], ["C", 0.8371, 0.0022, 0.6013], ["C", 0.668, 0.1692, 0.5998], ["C", 0.8341, 0.5014, 0.5979], ["C", 0.0014, 0.833, 0.599], ["C", 0.9994, 0.3338, 0.6016], ["Si", 0.1671, 0.6662, 0.5582], ["Si", 0.3346, 0.0001, 0.5578], ["Si", 0.1667, 0.1668, 0.5578], ["Si", 0.3322, 0.4987, 0.5581], ["Si", 0.5005, 0.8334, 0.5587], ["Si", 0.4994, 0.3332, 0.558], ["Si", 0.666, 0.6668, 0.5577], ["Si", 0.8343, 0.0005, 0.5583], ["Si", 0.6668, 0.1671, 0.5577], ["Si", 0.8335, 0.5, 0.5568], ["Si", 0.0002, 0.8334, 0.5573], ["Si", 0.9998, 0.3333, 0.5584], ["C", 0.1667, 0.5, 0.5437], ["C", 0.3333, 0.8333, 0.5437], ["C", 0.1667, 1.0, 0.5437], ["C", 0.3333, 0.3333, 0.5437], ["C", 0.5, 0.6667, 0.5437], ["C", 0.5, 0.1667, 0.5437], ["C", 0.6667, 0.5, 0.5437], ["C", 0.8333, 0.8333, 0.5437], ["C", 0.6667, 1.0, 0.5437], ["C", 0.8333, 0.3333, 0.5437], ["C", 0.0, 0.6667, 0.5437], ["C", 0.0, 0.1667, 0.5437], ["Si", 0.1667, 0.5, 0.5013], ["Si", 0.3333, 0.8333, 0.5013], ["Si", 0.1667, 1.0, 0.5013], ["Si", 0.3333, 0.3333, 0.5013], ["Si", 0.5, 0.6667, 0.5013], ["Si", 0.5, 0.1667, 0.5013], ["Si", 0.6667, 0.5, 0.5013], ["Si", 0.8333, 0.8333, 0.5013], ["Si", 0.6667, 1.0, 0.5013], ["Si", 0.8333, 0.3333, 0.5013], ["Si", 0.0, 0.6667, 0.5013], ["Si", 0.0, 0.1667, 0.5013], ["C", 0.1667, 0.6667, 0.4871], ["C", 0.3333, 0.0, 0.4871], ["C", 0.1667, 0.1667, 0.4871], ["C", 0.3333, 0.5, 0.4871], ["C", 0.5, 0.8333, 0.4871], ["C", 0.5, 0.3333, 0.4871], ["C", 0.6667, 0.6667, 0.4871], ["C", 0.8333, 0.0, 0.4871], ["C", 0.6667, 0.1667, 0.4871], ["C", 0.8333, 0.5, 0.4871], ["C", 0.0, 0.8333, 0.4871], ["C", 0.0, 0.3333, 0.4871], ["Si", 0.1667, 0.6667, 0.4448], ["Si", 0.3333, 0.0, 0.4448], ["Si", 0.1667, 0.1667, 0.4448], ["Si", 0.3333, 0.5, 0.4448], ["Si", 0.5, 0.8333, 0.4448], ["Si", 0.5, 0.3333, 0.4448], ["Si", 0.6667, 0.6667, 0.4448], ["Si", 0.8333, 0.0, 0.4448], ["Si", 0.6667, 0.1667, 0.4448], ["Si", 0.8333, 0.5, 0.4448], ["Si", 0.0, 0.8333, 0.4448], ["Si", 0.0, 0.3333, 0.4448], ["C", 1.0, 0.5, 0.4309], ["C", 0.1667, 0.8333, 0.4309], ["C", 0.0, 0.0, 0.4309], ["C", 0.1667, 0.3333, 0.4309], ["C", 0.3333, 0.6667, 0.4309], ["C", 0.3333, 0.1667, 0.4309], ["C", 0.5, 0.5, 0.4309], ["C", 0.6667, 0.8333, 0.4309], ["C", 0.5, 1.0, 0.4309], ["C", 0.6667, 0.3333, 0.4309], ["C", 0.8333, 0.6667, 0.4309], ["C", 0.8333, 0.1667, 0.4309], ["Si", 1.0, 0.5, 0.3884], ["Si", 0.1667, 0.8333, 0.3884], ["Si", 0.0, 0.0, 0.3884], ["Si", 0.1667, 0.3333, 0.3884], ["Si", 0.3333, 0.6667, 0.3884], ["Si", 0.3333, 0.1667, 0.3884], ["Si", 0.5, 0.5, 0.3884], ["Si", 0.6667, 0.8333, 0.3884], ["Si", 0.5, 1.0, 0.3884], ["Si", 0.6667, 0.3333, 0.3884], ["Si", 0.8333, 0.6667, 0.3884], ["Si", 0.8333, 0.1667, 0.3884], ["C", 0.1667, 0.6667, 0.3743], ["C", 0.3333, 0.0, 0.3743], ["C", 0.1667, 0.1667, 0.3743], ["C", 0.3333, 0.5, 0.3743], ["C", 0.5, 0.8333, 0.3743], ["C", 0.5, 0.3333, 0.3743], ["C", 0.6667, 0.6667, 0.3743], ["C", 0.8333, 0.0, 0.3743], ["C", 0.6667, 0.1667, 0.3743], ["C", 0.8333, 0.5, 0.3743], ["C", 0.0, 0.8333, 0.3743], ["C", 0.0, 0.3333, 0.3743], ["H", 0.1667, 0.6667, 0.3503], ["H", 0.3333, 0.0, 0.3503], ["H", 0.1667, 0.1667, 0.3503], ["H", 0.3333, 0.5, 0.3503], ["H", 0.5, 0.8333, 0.3503], ["H", 0.5, 0.3333, 0.3503], ["H", 0.6667, 0.6667, 0.3503], ["H", 0.8333, 0.0, 0.3503], ["H", 0.6667, 0.1667, 0.3503], ["H", 0.8333, 0.5, 0.3503], ["H", 0.0, 0.8333, 0.3503], ["H", 0.0, 0.3333, 0.3503], ["Si", 0.9983, 0.4992, 0.9981], ["Si", 0.1648, 0.8334, 0.0008], ["Si", 0.0045, 0.0004, 0.0004], ["Si", 0.1613, 0.3278, 0.0001], ["Si", 0.3371, 0.6631, 0.9996], ["Si", 0.3336, 0.1689, 0.0027], ["Si", 0.4973, 0.4977, 0.0004], ["Si", 0.6694, 0.8382, 0.9988], ["Si", 0.4918, 0.9951, 0.0006], ["Si", 0.6634, 0.3337, 0.0001], ["Si", 0.8319, 0.6644, 0.9981], ["Si", 0.8292, 0.1656, 0.0], ["C", 0.168, 0.666, 0.0125], ["C", 0.3301, 0.9992, 0.015], ["C", 0.1662, 0.1653, 0.0152], ["C", 0.3306, 0.4961, 0.0141], ["C", 0.5011, 0.8332, 0.0137], ["C", 0.5007, 0.3348, 0.0159], ["C", 0.6656, 0.6685, 0.0121], ["C", 0.8359, 0.0019, 0.0133], ["C", 0.6618, 0.1641, 0.0129], ["C", 0.8322, 0.4987, 0.0133], ["C", 0.9978, 0.8309, 0.0139], ["C", 0.9952, 0.3323, 0.0136], ["Si", 0.1667, 0.666, 0.0557], ["Si", 0.3326, 0.9996, 0.057], ["Si", 0.1665, 0.1664, 0.0569], ["Si", 0.3328, 0.499, 0.0563], ["Si", 0.5004, 0.8331, 0.0562], ["Si", 0.5004, 0.334, 0.0572], ["Si", 0.6665, 0.6672, 0.0556], ["Si", 0.8341, 0.0004, 0.0562], ["Si", 0.6657, 0.1664, 0.0561], ["Si", 0.8331, 0.4996, 0.0558], ["Si", 0.9995, 0.8326, 0.0562], ["Si", 0.9987, 0.3332, 0.056], ["C", 0.1667, 0.5, 0.0704], ["C", 0.3333, 0.8333, 0.0704], ["C", 0.1667, 1.0, 0.0704], ["C", 0.3333, 0.3333, 0.0704], ["C", 0.5, 0.6667, 0.0704], ["C", 0.5, 0.1667, 0.0704], ["C", 0.6667, 0.5, 0.0704], ["C", 0.8333, 0.8333, 0.0704], ["C", 0.6667, 1.0, 0.0704], ["C", 0.8333, 0.3333, 0.0704], ["C", 0.0, 0.6667, 0.0704], ["C", 0.0, 0.1667, 0.0704], ["Si", 0.1667, 0.5, 0.1128], ["Si", 0.3333, 0.8333, 0.1128], ["Si", 0.1667, 1.0, 0.1128], ["Si", 0.3333, 0.3333, 0.1128], ["Si", 0.5, 0.6667, 0.1128], ["Si", 0.5, 0.1667, 0.1128], ["Si", 0.6667, 0.5, 0.1128], ["Si", 0.8333, 0.8333, 0.1128], ["Si", 0.6667, 1.0, 0.1128], ["Si", 0.8333, 0.3333, 0.1128], ["Si", 0.0, 0.6667, 0.1128], ["Si", 0.0, 0.1667, 0.1128], ["C", 0.1667, 0.6667, 0.127], ["C", 0.3333, 0.0, 0.127], ["C", 0.1667, 0.1667, 0.127], ["C", 0.3333, 0.5, 0.127], ["C", 0.5, 0.8333, 0.127], ["C", 0.5, 0.3333, 0.127], ["C", 0.6667, 0.6667, 0.127], ["C", 0.8333, 0.0, 0.127], ["C", 0.6667, 0.1667, 0.127], ["C", 0.8333, 0.5, 0.127], ["C", 0.0, 0.8333, 0.127], ["C", 0.0, 0.3333, 0.127], ["Si", 0.1667, 0.6667, 0.1693], ["Si", 0.3333, 0.0, 0.1693], ["Si", 0.1667, 0.1667, 0.1693], ["Si", 0.3333, 0.5, 0.1693], ["Si", 0.5, 0.8333, 0.1693], ["Si", 0.5, 0.3333, 0.1693], ["Si", 0.6667, 0.6667, 0.1693], ["Si", 0.8333, 0.0, 0.1693], ["Si", 0.6667, 0.1667, 0.1693], ["Si", 0.8333, 0.5, 0.1693], ["Si", 0.0, 0.8333, 0.1693], ["Si", 0.0, 0.3333, 0.1693], ["C", 1.0, 0.5, 0.1833], ["C", 0.1667, 0.8333, 0.1833], ["C", 0.0, 0.0, 0.1833], ["C", 0.1667, 0.3333, 0.1833], ["C", 0.3333, 0.6667, 0.1833], ["C", 0.3333, 0.1667, 0.1833], ["C", 0.5, 0.5, 0.1833], ["C", 0.6667, 0.8333, 0.1833], ["C", 0.5, 1.0, 0.1833], ["C", 0.6667, 0.3333, 0.1833], ["C", 0.8333, 0.6667, 0.1833], ["C", 0.8333, 0.1667, 0.1833], ["Si", 1.0, 0.5, 0.2257], ["Si", 0.1667, 0.8333, 0.2257], ["Si", 0.0, 0.0, 0.2257], ["Si", 0.1667, 0.3333, 0.2257], ["Si", 0.3333, 0.6667, 0.2257], ["Si", 0.3333, 0.1667, 0.2257], ["Si", 0.5, 0.5, 0.2257], ["Si", 0.6667, 0.8333, 0.2257], ["Si", 0.5, 1.0, 0.2257], ["Si", 0.6667, 0.3333, 0.2257], ["Si", 0.8333, 0.6667, 0.2257], ["Si", 0.8333, 0.1667, 0.2257], ["C", 0.1667, 0.6667, 0.2398], ["C", 0.3333, 0.0, 0.2398], ["C", 0.1667, 0.1667, 0.2398], ["C", 0.3333, 0.5, 0.2398], ["C", 0.5, 0.8333, 0.2398], ["C", 0.5, 0.3333, 0.2398], ["C", 0.6667, 0.6667, 0.2398], ["C", 0.8333, 0.0, 0.2398], ["C", 0.6667, 0.1667, 0.2398], ["C", 0.8333, 0.5, 0.2398], ["C", 0.0, 0.8333, 0.2398], ["C", 0.0, 0.3333, 0.2398], ["H", 0.1667, 0.6667, 0.2638], ["H", 0.3333, 0.0, 0.2638], ["H", 0.1667, 0.1667, 0.2638], ["H", 0.3333, 0.5, 0.2638], ["H", 0.5, 0.8333, 0.2638], ["H", 0.5, 0.3333, 0.2638], ["H", 0.6667, 0.6667, 0.2638], ["H", 0.8333, 0.0, 0.2638], ["H", 0.6667, 0.1667, 0.2638], ["H", 0.8333, 0.5, 0.2638], ["H", 0.0, 0.8333, 0.2638], ["H", 0.0, 0.3333, 0.2638], ["Si", 0.2791, 0.7603, 0.8489], ["O", 0.0292, 0.9922, 0.6507], ["O", 0.2811, 0.0951, 0.8092], ["Si", 0.8018, 0.5412, 0.851], ["O", 0.9454, 0.5275, 0.8449], ["Er", 0.885, 0.3972, 0.7242], ["O", 0.4648, 0.3052, 0.9156], ["O", 0.4848, 0.7122, 0.9072], ["O", 0.8983, 0.0577, 0.9208], ["Si", 0.1742, 0.9919, 0.6634], ["O", 0.6385, 0.3316, 0.9631], ["O", 0.3422, 0.1383, 0.8676], ["O", 0.0243, 0.3547, 0.6998], ["O", 0.3313, 0.0194, 0.9176], ["O", 0.07, 0.6838, 0.7317], ["O", 0.6294, 0.9904, 0.9139], ["O", 0.2938, 0.1362, 0.7489], ["O", 0.4522, 0.862, 0.8608], ["O", 0.0267, 0.9454, 0.7461], ["O", 0.2546, 0.6447, 0.7606], ["O", 0.7967, 0.4758, 0.7595], ["Si", 0.4143, 0.5724, 0.6734], ["O", 0.683, 0.2083, 0.7016], ["O", 0.3659, 0.6609, 0.9638], ["Si", 0.7287, 0.7291, 0.8057], ["O", 0.1403, 0.3077, 0.965], ["O", 0.363, 0.3917, 0.8418], ["O", 0.9709, 0.509, 0.6504], ["O", 0.5588, 0.6525, 0.8159], ["O", 0.8134, 0.1633, 0.6517], ["Er", 0.6542, 0.3422, 0.7932], ["Si", 0.3208, 0.9085, 0.9427], ["Si", 0.0275, 0.0163, 0.9284], ["O", 0.0341, 0.4349, 0.7918], ["Si", 0.2315, 0.0288, 0.8426], ["O", 0.3529, 0.1855, 0.9661], ["Si", 0.8268, 0.5132, 0.6626], ["O", 0.187, 0.635, 0.8722], ["O", 0.2272, 0.4888, 0.9169], ["Er", 0.9535, 0.6479, 0.9264], ["O", 0.3409, 0.6448, 0.6521], ["Er", 0.8727, 0.6894, 0.7344], ["O", 0.8191, 0.6797, 0.8287], ["Er", 0.0223, 0.3413, 0.9317], ["O", 0.5304, 0.0295, 0.6522], ["O", 0.767, 0.7367, 0.7713], ["Er", 0.6452, 0.9693, 0.8189], ["O", 0.8201, 0.5279, 0.6978], ["Er", 0.8551, 0.9758, 0.7613], ["O", 0.8384, 0.6617, 0.9623], ["Si", 0.3374, 0.6451, 0.9278], ["O", 0.4637, 0.9762, 0.9638], ["Si", 0.2082, 0.5576, 0.7911], ["O", 0.2727, 0.6836, 0.8174], ["O", 0.1464, 0.3038, 0.652], ["O", 0.2181, 0.8715, 0.8456], ["O", 0.6674, 0.975, 0.696], ["Er", 0.8767, 0.8475, 0.866], ["Si", 0.3282, 0.1564, 0.9031], ["O", 0.6978, 0.8382, 0.6517], ["Si", 0.9126, 0.2604, 0.7882], ["O", 0.8251, 0.6273, 0.8827], ["O", 0.3134, 0.1401, 0.6504], ["Er", 0.142, 0.2589, 0.8333], ["Si", 0.1563, 0.0651, 0.7259], ["O", 0.1235, 0.181, 0.7094], ["O", 0.173, 0.8451, 0.9632], ["O", 0.8032, 0.9003, 0.8154], ["O", 0.1722, 0.8498, 0.6495], ["O", 0.6979, 0.8876, 0.8681], ["Si", 0.1427, 0.3188, 0.689], ["O", 0.6882, 0.3633, 0.6494], ["O", 0.9975, 0.4977, 0.9613], ["O", 0.0801, 0.0272, 0.8487], ["O", 0.5322, 0.6904, 0.6956], ["O", 0.2838, 0.4601, 0.7963], ["O", 0.7746, 0.2035, 0.8111], ["O", 0.4983, 0.1165, 0.7768], ["O", 0.1835, 0.9809, 0.6988], ["O", 0.5051, 0.4133, 0.789], ["Si", 0.5625, 0.8597, 0.8882], ["O", 0.3707, 0.8778, 0.7264], ["Si", 0.4364, 0.4765, 0.8115], ["O", 0.8296, 0.6545, 0.6481], ["O", 0.0201, 0.9994, 0.964], ["Si", 0.4915, 0.3292, 0.9512], ["O", 0.8093, 0.155, 0.9617], ["O", 0.8023, 0.8397, 0.7112], ["O", 0.4906, 0.5087, 0.6508], ["O", 0.8411, 0.2112, 0.7548], ["Er", 0.5775, 0.035, 0.7387], ["Si", 0.6848, 0.8326, 0.6881], ["O", 0.9961, 0.1698, 0.7936], ["Si", 0.0297, 0.4837, 0.8695], ["O", 0.2333, 0.8788, 0.7738], ["Si", 0.2302, 0.7723, 0.7455], ["O", 0.9871, 0.8693, 0.9107], ["O", 0.637, 0.9333, 0.7733], ["O", 0.1745, 0.146, 0.913], ["O", 0.0441, 0.3453, 0.861], ["O", 0.952, 0.4632, 0.9019], ["O", 0.6641, 0.4, 0.8401], ["Si", 0.7456, 0.0099, 0.94], ["O", 0.4944, 0.4738, 0.9636], ["Si", 0.3236, 0.0541, 0.7764], ["Si", 0.6744, 0.1059, 0.674], ["O", 0.3053, 0.4491, 0.6958], ["O", 0.686, 0.8696, 0.9616], ["O", 0.284, 0.766, 0.9232]]}, "definitions": "The barrier for holes is the channel's valence edge less the insulator's, and that for electrons is the insulator's conduction edge less the channel's. By our own rule, the glass's valence edge passes over one filled level for every 20 anions, which in oxides usually puts it 0.2 to 0.7 eV under the highest, and with nitrogen can put it further. Its conduction edge passes over up to as many empty levels that are spread over fewer than ten atoms.", "run_times": ["r²SCAN and HSE06 on the channel's crystal in our DFT code (8 atoms): 8 s on 16 vCPUs (Intel Xeon).", "melt, quench and vibrations of the glass with PET-MAD, 6 runs (114 atoms): 875 to 1,836 s each on 4 vCPUs (AMD EPYC, Intel Xeon).", "r²SCAN relaxation of the glass in our DFT code, 6 runs (114 atoms): 257 to 778 s each on 16 vCPUs (AMD EPYC, Intel Xeon).", "levels of the glass in our DFT code, once with HSE06 and twice with dielectric-dependent PBE0, 6 runs (114 atoms): 274 to 565 s each on 16 vCPUs (AMD EPYC).", "melt and quench of the insulator on the channel with PET-MAD, 10 runs (277 atoms): 993 to 1,587 s each on 16 vCPUs (AMD EPYC).", "r²SCAN relaxation of the stack in our DFT code, 10 runs (373 atoms): 217 to 837 s each on 16 vCPUs (AMD EPYC, Intel Xeon)."]}